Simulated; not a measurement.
{"title": "HF turning PH₂ into PH₃, on bare InP(110) (after 2 HF)", "sort": "an anion's removal by an acid", "process": "chemical etching, by neutral molecules or atoms in a vacuum, with no ions, light or solvent", "equation": "*In + *PH₂ + HF(g) → *In–F + PH₃(g)", "notation": "A star marks an atom that is bound to the rest of the solid, a dot a dangling bond, and (g) one molecule or atom in the gas. A cation is written with every halogen that touches it, shared ones included, and without its other anions, so that isn't its valence.", "surface": "bare InP(110). The surface had already been through *In + *P + HF(g) → *In–F + *P–H. Then came *In + *PH + HF(g) → *In–F + *PH–H. Each earlier step gave the lowest such product that a search found, whatever its barrier.", "molecules": ["HF, hydrogen fluoride"], "series": [{"series": "A molecule parts over two of the surface's atoms (the etchant: HF; the proton's relay: none; the earlier steps: 2 × HF on one anion; the atoms to which its halves are drawn: a cation and PH₂)", "what_changes": "the surface and its site", "here": "bare InP(110); In and PH₂"}, {"series": "A molecule parts over two of the surface's atoms (the etchant: HX; the proton's relay: none; the surface: bare InP(110); the earlier steps: 2 × HX on one P; the atoms to which its halves are drawn: In and PH₂)", "what_changes": "the halogen X", "here": "F"}], "method": {"slab": "The slab was cut from the bulk crystal, with 5 atomic layers and a bare, relaxed back. The lowest 2 are held. For this record DFT relaxed all but the 24 held atoms of the slab's 64 (In₃₀P₃₀H₂F₂), in a periodic cell of 12.49 by 11.77 Å at 90° (1.47 nm²) that is 25 Å high. The cell's sides and the held atoms' places were set beforehand, with our DFT code, another plane-wave PAW code.", "dft": "Plane-wave PAW DFT in VASP 6.6.1, with a cutoff of 500 eV, a 2×2 mesh of k-points shifted from Γ by 0.5 and 0.5 of a step, Gaussian smearing of 0.01 eV and a dipole correction. Each gas is one molecule in a box, at the same cutoff. The PAW datasets are VASP's F_GW_new, H_GW, In_d and P_h, whose projectors are applied in real space on slabs. Structures were converged on r²SCAN+rVV10's own forces, to 0.03 eV/Å unless a doubt says otherwise, by our optimiser, in which a learned potential only chooses the next point. A few later relaxations took BFGS steps instead. Each energy is then a single point from a fresh start, with its total moment held at a whole number. Where a closed shell on a slab had orbitals that polarise easily, or a narrow gap, a start with opposed moments was tried too, and a triplet if that won, if the gap was narrow or, in r²SCAN+rVV10, if one atom had filled and empty levels close together. A molecule with a small gap was tried at other total moments. Other methods began from r²SCAN+rVV10's moments, and on a slab kept an open shell's total. The lowest state is given, and that search can miss a lower one. The values in HSE06-D3(BJ), rev-vdW-DF2 and RPBE are such single points on r²SCAN+rVV10's structures, and not those methods' own minima or saddles. RPBE has no dispersion term, so can put a state that dispersion binds, as it does a large adsorbed molecule, far too high. The values on a finer k-mesh are single points on the same structures. Short launches in RPBE start each run, seed its spins, and print the charges of r²SCAN+rVV10's orbitals, which they then hold still. Their energies and forces, of which VASP can warn, aren't used. HSE06's exact exchange is on VASP's coarser grid (PRECFOCK = Fast), which by an estimate puts about 1% of such cases off by 0.02 to 0.05 eV, or over 10% of a small value.", "search": "Paths were searched with the potential PET-MAD (PET-MAD-S 1.6, learned from r²SCAN without spin), with D3(BJ) added. From 2 choices of reacting atoms it relaxed 112 poses with the bonds half made, tried to climb from 16 of them to saddles, and drove the bonds from 10 other starts, and found 4 paths, repeats included. 4 of the lowest paths were then tried in DFT. The record gives one that runs downhill from the gas if there is one, and otherwise the lowest, preferring those without side reactions. Each saddle has a negative curvature in DFT, and was followed down on both sides. A lower path, or another reaction altogether, may exist. Any barrier between the gas and the path's start wasn't searched for in DFT. Beside those counts, a second search from 40 new starts, with another learned potential, offered DFT two further paths. The path that is given came from it. The lowest product was also sought by a second search, from new starts. DFT also relaxed another form of the surface before the step, which was built with the same rearrangement as in one of the step's products.", "zero_point_terms": "They are harmonic, from the vibrations of 13 atoms at and around the reacting bonds, with all the others held. DFT's are from central differences of 0.03 Å, which soften the turning of an X–H, so that a free H₂'s or HF's reads up to about 200i cm⁻¹. "}, "known_errors": ["This sort of step hasn't been checked against measurements. Where 17 saddles from the same search were set against experiments, mostly for small molecules on silicon and metals, r²SCAN+rVV10's energy from the gas was off by 0.38 eV on average (70% of their mean size), and too low in 16. These checks, and any counts of repeated searches, are from calculations in our DFT code, another code. The quickest 26 of 28 steps that were searched afresh in both codes had the same sort of outcome, though in one a search found only a part of the path. Their r²SCAN+rVV10 barriers and other energies differed by a mean 0.018 eV (under 2%), and by at most 0.05 eV but for two reaction energies (0.13 and 0.28 eV), whose searches probably found different products. The other 2 weren't compared.", "In a random 44 steps with a whole barrier, a harder search from another seed moved that by a mean 0.04 eV (3%), and lowered no highest saddle by over 0.05 eV, but in two it found only a barrier 0.3 or 0.5 eV (5 or 48%) higher. Of eight with a partial or stray path, it lowered one by 1.05 eV (75% of those barriers' mean). Of 11 with no barrier, it gave a saddle in one. ", "Energies are electronic ones, extrapolated to no smearing, with no zero-point, thermal or entropy terms and no spin–orbit coupling. They hold for this slab and coverage, and the slab's size wasn't varied for this case.", "A surface that earlier steps prepared may not be in its lowest form. "], "doubts": ["Some of these results are doubtful; see the notes after them."], "reacting_bonds": {"mechanism_searched": "The molecule's F goes to In. Its H goes to PH₂, which leaves as PH₃.", "site_and_mechanism": "over two bonded atoms", "bonds_to_form": ["In51–F65", "P55–H66"], "bonds_to_break": ["F65–H66"], "bonds_free_to_break_or_stay": ["P55–In49", "P55–In51"]}, "outcome": "One saddle was found on the path. The step's largest rise is from the path's end to the products apart.", "values": [{"quantity": "barrier, for a later part of the step"}, {"quantity": "saddle's energy from the gas, for a later part of the step"}, {"quantity": "reverse barrier, for a part of the step"}, {"quantity": "largest rise"}, {"quantity": "adsorption energy"}, {"quantity": "reaction energy"}, {"quantity": "reaction energy to the lowest product found"}, {"quantity": "reaction energy before anything leaves"}, {"quantity": "desorption energy of what leaves", "definition": "The energy of the products apart less that of the path's end. It includes the surface's relaxation afterwards, and no barrier to it was searched for. In r²SCAN+rVV10 its surface after the step lies 0.59 eV above the lowest product found, so a better way to the gas may need up to that much less.", "eV": {"r²SCAN+rVV10": 1.24, "HSE06-D3(BJ)": 1.34, "rev-vdW-DF2": 1.06, "RPBE": 0.57, "r²SCAN+rVV10 on a finer k-mesh": 1.23}, "agreement": "The slab's 3 methods with dispersion agree on the sign, and span 0.28 eV, or 23% of r²SCAN+rVV10's value. RPBE, without dispersion, has the same sign as r²SCAN+rVV10.", "zero_point_term_to_add_eV": {"r²SCAN+rVV10": -0.08}}, {"quantity": "reaction energy, from a lower form of the surface"}], "states": {"about": "All of these are r²SCAN+rVV10's, unless a key names another method. An atom's number is its place in the cell, and a bonded neighbour is any atom within about 1.3 times the sum of the covalent radii, which at a saddle can be a mere contact. Energies count from the surface before the step, with any arriving gas far away. An imaginary wavenumber is from DFT's curvature along a direction that the optimiser's model gave, so its size is roughly a lower limit. Stiff vibrations are the harmonic ones above 1300 cm⁻¹, of the atoms around the reacting bonds alone. A slab's gap and edges are those of the whole thin slab at its k-points, surface states and underside included, so they aren't the material's own. Those points omit Γ, so they can overstate even the slab's gap, and serve only to compare states. Where a molecule has no bound empty level, its LUMO is a state of its box. The dipole is the whole cell's, and is positive where its positive end is on top. Bader's charges are from VASP's smooth valence density, in basins that critic2 found, and in tests lay up to 0.23 e from those of our DFT code (about 6% of Si's, and 10% of H's). ", "in_order": [{"state": "the surface before the step", "is": "a minimum", "lengths_Å": {"P55–In49": 2.66, "P55–In51": 2.6}, "stiff_vibrations_per_cm": [2423, 2446], "bonded_neighbours_Å": {"In49": "F61 2.00, P59 2.53, P43 2.56, P55 2.66", "In51": "F63 2.21, P57 2.52, P45 2.53, P55 2.60", "P55": "H62 1.41, H64 1.41, In51 2.60, In49 2.66"}, "bader_charges_e": {"In49": 1.2, "In51": 1.08, "P55": 0.61}, "gap_eV": {"r²SCAN+rVV10": 1.92, "HSE06-D3(BJ)": 2.32}, "band_edges_from_the_vacuum_eV": {"r²SCAN+rVV10": {"highest_filled": -5.67, "lowest_empty": -3.75}, "HSE06-D3(BJ)": {"highest_filled": -5.91, "lowest_empty": -3.59}}, "dipole_e_Å": -0.02}, {"state": "the arriving gas", "is": "a molecule of HF", "lengths_Å": {"F65–H66": 0.92}, "stiff_vibrations_per_cm": [4055], "bonded_neighbours_Å": {"F65": "H66 0.92", "H66": "F65 0.92"}, "bader_charges_e": {"F65": -0.77, "H66": 0.77}, "homo_lumo_gap_eV": {"r²SCAN+rVV10": 9.72, "HSE06-D3(BJ)": 10.73}}, {"state": "the adsorbed complex", "is": "a minimum off the path, the lowest that was found with the gas whole, which may lie at another site", "energy_eV": -0.67, "lengths_Å": {"F65–H66": 0.96, "H66–F61": 1.5, "H66–In49": 2.78}, "stiff_vibrations_per_cm": [2444, 2466, 3188], "bonded_neighbours_Å": {"In49": "F61 2.06, P59 2.52, P43 2.55, P55 2.64", "F61": "In49 2.06", "F65": "H66 0.96", "H66": "F65 0.96"}, "bader_charges_e": {"In49": 1.17, "F61": -0.77, "F65": -0.84, "H66": 0.79, "sum over the atoms from the gas": -0.05}, "gap_eV": {"r²SCAN+rVV10": 1.93, "HSE06-D3(BJ)": 2.33}, "dipole_e_Å": -0.39}, {"state": "the path's start", "is": "a minimum", "energy_eV": -0.55, "lengths_Å": {"In51–F65": 2.69, "P55–H66": 3.22, "F65–H66": 0.96, "P55–In49": 2.67, "P55–In51": 2.67}, "other_bonds_since_the_reactants": "In53–F61 formed"}, {"state": "the saddle", "is": "a saddle", "energy_eV": -0.21, "lengths_Å": {"In51–F65": 2.5, "P55–H66": 2.27, "F65–H66": 0.95, "P55–In49": 2.6, "P55–In51": 3.2}, "angles_deg": {"H66–F65–In51": 88, "P55–In51–F65": 65, "F65–H66–P55": 150, "In49–P55–H66": 149, "In51–P55–H66": 55}, "stiff_vibrations_per_cm": [2377, 2406, 3401], "bonded_neighbours_Å": {"In49": "F61 2.18, P59 2.50, P43 2.56, P55 2.60", "In51": "F63 2.21, F65 2.50, P57 2.49, P45 2.50", "P55": "H64 1.42, H62 1.42, In49 2.60", "F65": "H66 0.95, In51 2.50", "H66": "F65 0.95"}, "bader_charges_e": {"In49": 1.1, "In51": 1.17, "P55": 0.54, "F65": -0.82, "H66": 0.76}, "gap_eV": {"r²SCAN+rVV10": 1.94, "HSE06-D3(BJ)": 2.34}, "dipole_e_Å": 0.09, "other_bonds_since_the_reactants": "In53–F61 formed"}, {"state": "the path's end", "is": "a minimum", "energy_eV": -0.81, "lengths_Å": {"In51–F65": 2.01, "P55–H66": 1.41, "F65–H66": 1.87, "P55–In49": 2.63, "P55–In51": 4.83}, "stiff_vibrations_per_cm": [2368, 2468, 2489], "bonded_neighbours_Å": {"In49": "F61 2.19, P59 2.46, P43 2.53, P55 2.63", "In51": "F65 2.01, F63 2.20, P57 2.49, P45 2.53", "P55": "H62 1.40, H64 1.41, H66 1.41, In49 2.63", "F65": "In51 2.01", "H66": "P55 1.41"}, "bader_charges_e": {"In49": 1.08, "In51": 1.34, "P55": 1.36, "F65": -0.76, "H66": -0.28}, "gap_eV": {"r²SCAN+rVV10": 1.94, "HSE06-D3(BJ)": 2.34}, "dipole_e_Å": 0.19, "other_bonds_since_the_reactants": "In53–F61 formed"}, {"state": "the surface after the step", "is": "a minimum", "lengths_Å": {"In51–F65": 1.98}, "bonded_neighbours_Å": {"In49": "F61 2.16, P59 2.43, P43 2.48", "In51": "F65 1.98, F63 2.19, P57 2.50, P45 2.54", "F65": "In51 1.98"}, "bader_charges_e": {"In49": 1.06, "In51": 1.36, "F65": -0.74}, "gap_eV": {"r²SCAN+rVV10": 1.88, "HSE06-D3(BJ)": 2.3}, "band_edges_from_the_vacuum_eV": {"r²SCAN+rVV10": {"highest_filled": -6.04, "lowest_empty": -4.15}, "HSE06-D3(BJ)": {"highest_filled": -6.27, "lowest_empty": -3.96}}, "dipole_e_Å": -0.31, "other_bonds_since_the_reactants": "In53–F61 formed"}, {"state": "the leaving gas", "is": "a molecule of PH₃", "lengths_Å": {"P55–H66": 1.42}, "stiff_vibrations_per_cm": [2390, 2399, 2399], "bonded_neighbours_Å": {"P55": "H64 1.42, H66 1.42, H62 1.42", "H66": "P55 1.42"}, "bader_charges_e": {"P55": 1.35, "H66": -0.45}, "homo_lumo_gap_eV": {"r²SCAN+rVV10": 6.76, "HSE06-D3(BJ)": 6.93}}]}, "structures": {"about": "Positions in Å of the reacting groups and the atoms that hold them, with the vacuum along +z. The minima and saddles are r²SCAN+rVV10's. The slab is periodic in its plane, so two bonded atoms may be printed a cell apart.", "the path's start": "P43 4.11 -1.47 12.51; P45 8.29 -1.46 12.50; In49 3.58 -0.01 14.54; In51 8.25 0.14 14.47; P55 5.93 0.02 15.79; P57 10.37 1.49 14.92; P59 2.06 1.96 14.79; F61 1.82 -1.06 15.28; H62 5.93 -0.85 16.91; F63 6.83 1.73 13.74; H64 5.88 1.24 16.50; F65 8.21 -2.12 15.92; H66 7.54 -2.77 15.67", "the saddle": "P43 4.08 -1.46 12.52; P45 8.27 -1.50 12.46; In49 3.56 -0.05 14.60; In51 8.50 0.21 14.27; P55 5.80 -0.30 15.90; P57 10.46 1.61 14.89; P59 2.09 1.96 14.79; F61 1.76 -1.06 15.29; H62 5.45 -1.26 16.89; F63 6.86 1.61 13.80; H64 5.76 0.82 16.76; F65 8.69 -1.49 16.09; H66 7.75 -1.42 16.22", "the path's end": "P43 4.10 -1.48 12.53; P45 8.30 -1.46 12.48; In49 3.29 -0.20 14.56; In51 8.48 0.25 14.33; P55 4.51 -1.30 16.61; P57 10.44 1.69 14.87; P59 2.04 1.92 14.79; F61 1.45 -1.10 15.34; H62 4.13 -2.63 16.82; F63 6.81 1.57 13.79; H64 4.18 -0.71 17.84; F65 7.46 -0.47 15.91; H66 5.92 -1.29 16.59"}, "notes_on_the_results": {"doubts": ["By the path's start F61 has already moved by over 1 Å, with In53–F61 formed. No saddle was located for that, and one may lie higher."]}, "run_times": ["search for the lowest product with the learned potential PET-MAD and D3(BJ), 3 runs (62 to 66 atoms): 83 to 172 s each on 16 vCPUs (AMD EPYC, Intel Xeon).", "r²SCAN+rVV10 relaxation in VASP, with the learned potential PET-MAD choosing the steps, 15 runs (60 to 66 atoms): 527 to 1,784 s each on 32 vCPUs (AMD EPYC, Intel Xeon).", "r²SCAN+rVV10 single point in VASP, after a rough start in RPBE, 26 runs (60 to 66 atoms): 390 to 2,398 s each on 32 vCPUs (AMD EPYC, Intel Xeon).", "r²SCAN+rVV10 relaxation of a molecule in VASP, with the learned potential PET-MAD choosing the steps, 4 runs (2 to 4 atoms): 99 to 216 s each on 8 vCPUs (AMD EPYC).", "r²SCAN+rVV10 single point of a molecule in VASP, after a rough start in RPBE, 5 runs (2 to 4 atoms): 37 to 115 s each on 8 vCPUs (AMD EPYC).", "relaxations with the learned potential PET-MAD and D3(BJ), 2 runs (62 to 64 atoms): 80 to 85 s each on 8 vCPUs (AMD EPYC).", "search for the step's paths with the learned potential PET-MAD and D3(BJ) (66 atoms): 2,374 s on 16 vCPUs (AMD EPYC).", "starts for a second search with the learned potential PET-MAD and D3(BJ) (66 atoms): 196 s on 8 vCPUs (AMD EPYC).", "searches for saddles and their ends with a learned potential, and not DFT (66 atoms): 198 s on one shared H100.", "single points on a second search's paths with the learned potential PET-MAD and D3(BJ) (66 atoms): 70 s on 4 vCPUs (Intel Xeon).", "r²SCAN+rVV10 search for saddles and their ends in VASP, with the learned potential PET-MAD choosing the steps (66 atoms): 9,044 s on 32 vCPUs (Intel Xeon).", "first guesses at the step's saddles with the learned potential PET-MAD and D3(BJ) (66 atoms): 152 s on 16 vCPUs (Intel Xeon).", "relaxations with a learned potential, and not DFT (62 atoms): 19 s on one shared H100.", "checks of the proposed structures with the learned potential PET-MAD and D3(BJ) (66 atoms): 36 s on 8 vCPUs (AMD EPYC).", "rev-vdW-DF2 single point in VASP, after a rough start in RPBE, 7 runs (62 to 66 atoms): 252 to 460 s each on 32 vCPUs (AMD EPYC, Intel Xeon).", "RPBE single point in VASP, after a rough start in RPBE, 7 runs (62 to 66 atoms): 180 to 482 s each on 32 vCPUs (AMD EPYC, Intel Xeon).", "HSE06-D3(BJ) single point in VASP, after a rough start in RPBE, 7 runs (62 to 66 atoms): 2,490 to 5,638 s each on 32 vCPUs (AMD EPYC, Intel Xeon).", "rev-vdW-DF2 single point of a molecule in VASP, after a rough start in RPBE, 2 runs (2 to 4 atoms): 34 to 41 s each on 8 vCPUs (AMD EPYC).", "RPBE single point of a molecule in VASP, after a rough start in RPBE, 2 runs (2 to 4 atoms): 20 to 21 s each on 8 vCPUs (AMD EPYC).", "HSE06-D3(BJ) single point of a molecule in VASP, after a rough start in RPBE, 2 runs (2 to 4 atoms): 30 s each on 8 vCPUs (AMD EPYC).", "r²SCAN+rVV10 force constants by finite differences in VASP, 5 runs (62 to 66 atoms): 8,224 to 15,793 s each on 32 vCPUs (AMD EPYC, Intel Xeon).", "r²SCAN+rVV10 force constants by finite differences in VASP, 2 runs (2 to 4 atoms): 263 to 669 s each on 8 vCPUs (AMD EPYC).", "r²SCAN+rVV10 relaxation in VASP, by BFGS steps (64 atoms): 2,736 s on 32 vCPUs (AMD EPYC)."]}